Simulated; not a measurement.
{"formula": "CsOH", "space_group": "Pnma", "property": "point defect", "of": {"defect": "S on O's site"}, "method": {"name": "HSE06 supercell at one k-point, with the atoms held where r²SCAN left them after a search in PBEsol, and corrected for its size", "program": "VASP 6.6.1, with our DFT code for the band gap and the permittivities, and pydefect 0.10.1 for the correction"}, "notes": ["Charges from +2 to −2 were calculated, in a supercell of 60 atoms whose images lie 9.8 Å apart. There, at one mean-value k-point, away from Γ, VASP relaxed 16 defect structures with PBEsol, and then, with r²SCAN, the best at each charge that the defect held. A relaxation stops, often at its first step in the second functional, once it is predicted to gain under 4 meV more in the first or 8 meV in the second, and that gain is counted. One that runs out of steps may have up to 50 meV left. The size correction (after Kumagai and Oba) uses a static permittivity of 10.5 to 12.3 by axis.", "An electron that might trap itself beside it wasn't sought. Only the nearest neighbours are listed, so longer bonds may be left out.", "The remaining notes are on the crystal's structure and ground state.", "The gap in r²SCAN is typically 20 to 30% too narrow, by our tests."], "caution": "Some of these results are doubtful; see the notes after them.", "structure": {"cell": {"a": 4.502, "b": 4.332, "c": 11.414}, "sites": [["Cs", "4c", 0.2466, 0.25, 0.1117], ["O", "4c", 0.222, 0.25, 0.844], ["H", "4c", 0.377, 0.25, 0.7849]], "relaxed_in": "r²SCAN", "starting_structure": "a calculated one from the Materials Cloud three-dimensional crystals database, as copied in the data set Massive Atomic Diversity"}, "values": {"host_band_gap_eV": 5.43, "stable_charges": [2, 0], "transition_levels": [{"charges": "+2/0", "above_valence_band_eV": 1.48, "below_conduction_band_eV": 3.95}]}, "ground_state": {"method": "r²SCAN", "program": "our DFT code", "energy_above_hull_meV_per_atom": 0, "magnetic_order": "none"}, "notes_on_the_results": {"notes": ["VASP then ran HSE06 on three of the defect's structures and on the perfect cell, with the atoms held. Those are the states that were stable in r²SCAN or might become so, and the hybrid hasn't tested any other charge. The valence-band top is the perfect cell's highest level, moved by r²SCAN's step from its k-point to the true top, and the gap of 5.4 eV is HSE06's by our DFT code.", "As the Fermi level rises through the gap, the defect's charge goes from +2 to 0. (+2/0) lies 1.48 eV above the valence-band top and 3.95 eV below the conduction-band bottom. It takes more than one electron at once (negative U), and there the charge +1 lies 0.16 eV higher. No negative state was found to be stable in the gap.", "Counting from the valence-band top, the study from r²SCAN's energies, in the same gap, has (+2/0) at 1.43 eV.", "At a charge of 0, it has 2 H at 2.05 to 2.33 Å, where O had 2 H at 0.97 to 2.14 Å, and one H atom has moved 1.3 Å away from the defect's site. At a charge of +2, it has 1 O at 1.78 Å, where O had 1 H at 0.97 Å (of which 1 H is now 2.40 Å away), and lies 0.5 Å off the site, and one H atom has moved 1.5 Å away from the defect's site.", "At a charge of +2, HSE06 leaves a force of 0.8 eV/Å, net of any in the perfect cell, on an atom, so that state might gain up to some tenths of an eV by relaxing.", "HSE06 often makes so wide a gap too narrow, by a few tenths of an eV or, in the widest, by over 2 eV, so levels may lie further from one edge or both than is given, and one just inside the true gap may be missed."], "on_the_method": {"known_error": "This sort of defect wasn't checked systematically, but donors' levels deeper than 0.1 eV were 0.3 eV from measured ones on average, and anion vacancies' 0.5 eV."}}, "run_times": {"this_property": ["Our DFT code, r²SCAN single point (12 atoms, 48 k-points): 8 s on 4 vCPUs (Intel Xeon).", "Our DFT code, HSE06 single point with band energies (12 atoms, 24 k-points, bands at 1 k-point): 27 s on 16 vCPUs (AMD EPYC).", "Our DFT code, r²SCAN single point with band energies (12 atoms, 96 k-points, bands at 4 k-points): 14 s on 4 vCPUs (Intel Xeon).", "Our DFT code, r²SCAN DFPT Γ-point phonons, permittivity and Born charges with their ground state (12 atoms, 48 k-points, further k-points of its own for the field's response): 19 s on 16 vCPUs (AMD EPYC).", "pydefect, finite-size charge corrections, 18 runs: 2 to 3 s each on 4 vCPUs, summing to 38 s.", "Its runs, timed or not, include those on the perfect crystal, and the semilocal search for the defect's structures."]}}